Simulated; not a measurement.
{"formula": "Mg3Ga2Br8", "space_group": "C2/m", "property": "Bader charges", "method": {"name": "r²SCAN+rVV10, with Bader's analysis of the density", "program": "our DFT code", "known_error": "In our tests on over 100 crystals, our DFT code's and VASP's mean charges of an element differed by 0.01 e in the median, and by about 0.3 e at most, in perchlorates, where our DFT code's match a calculation with all the electrons."}, "notes": ["Sites are numbered by element in the order of the structure's list, and are given only where an element's atoms differ by 0.05 e or more.", "A Bader charge is not an oxidation state: in a salt it's usually smaller, and in an alloy it also counts how the atoms share the space.", "Our own script averages the atoms' charges, and gives any maximum of the density on a bond between two like atoms of a non-metal or metalloid to those atoms.", "The remaining notes are on the crystal's structure and ground state.", "The gap of a halide in r²SCAN+rVV10 is typically 25 to 35% too narrow, by our tests."], "structure": {"cell": {"a": 15.165, "b": 7.779, "c": 6.785, "beta": 107.68}, "sites": [["Mg", "2a", 0, 0, 0], ["Mg", "4h", 0, 0.2574, 0.5], ["Ga", "4i", 0.2737, 0, 0.8433], ["Br", "4i", 0.1023, 0, 0.4004], ["Br", "4i", 0.3894, 0, 0.5594], ["Br", "8j", 0.1024, 0.2389, 0.8969]], "relaxed_in": "r²SCAN+rVV10", "starting_structure": "a calculated one from the Alexandria database"}, "values": {"mean_charges_e": {"Mg": 1.71, "Ga": 0.71, "Br": -0.82}, "charges_of_unlike_sites_e": {"Br1": -0.86, "Br2": -0.81, "Br3": -0.8}, "mean_basin_volumes_Å3": {"Mg": 5.9, "Ga": 25.7, "Br": 37.7}}, "ground_state": {"method": "r²SCAN+rVV10", "program": "our DFT code", "energy_above_hull_meV_per_atom": 84, "magnetic_order": "none"}, "notes_on_the_results": {"notes": ["The basins leave out 3% of the cell, where the density is under 0.001 electrons per bohr³."]}, "run_times": {"this_property": ["Our DFT code, r²SCAN+rVV10 single point with Bader charges (13 atoms, 120 k-points): 15 s on 16 vCPUs (Intel Xeon)."]}}